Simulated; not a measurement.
{"formula": "Sr9Cu2Zn4O14", "space_group": "C2/m", "property": "Seebeck coefficient against doping and temperature", "of": {"carriers": "electrons"}, "method": {"name": "Boltzmann equation at a constant relaxation time, on r²SCAN's bands with spin–orbit coupling", "program": "The DFT code and BoltzTraP2 26.3.1", "known_error": "In our only tests with gaps over 1 eV in r²SCAN, on three oxides and TiCoSb, whose gaps reach 2.2 eV, it fell short of all 14 measured coefficients, typically by a third. Our checks add no k-points between the lines that a note describes, so a value can occasionally be off by several times what they show, above all where many bands cross near an edge, as in a supercell."}, "notes": ["Each mass is that of one parabolic band with as many electrons and the same conductivity or Seebeck coefficient.", "The values without an axis are for grains of all orientations side by side. In so low a symmetry the axes are the conductivity's principal ones, which are found anew at each doping and temperature.", "While one sign of carrier conducts, the coefficient depends on how the relaxation time changes with energy, and not on its length. The second set of values has scattering in proportion to the density of states, which in doped crystals missed measurements by more, nearly always falling short, and sometimes had the wrong sign.", "The highest power factor is sought among the dopings of 10¹⁷ to 10²¹ per cm³ that give the coefficient the carriers' own sign, and leave the Fermi level within 0.5 eV of the gap.", "Doping only moves the Fermi level in the static crystal's bands, which is crude at 10²¹ per cm³. Phonon drag and polarons are left out, and whether the crystal can be so doped or so heated isn't calculated.", "The remaining notes are on the crystal's structure and ground state.", "r²SCAN binds monovalent Cu in oxides too weakly against divalent Cu and the metal, by about 0.1 eV for each Cu atom in our test against measurement. So it makes Cu₂O unstable against CuO and Cu, though the real one is stable.", "r²SCAN puts Cu's and Ag's filled d levels too high, so such a compound's gap is typically 0.8 to 1.5 eV too narrow, and can close."], "caution": "Some of these results are doubtful; see the notes after them.", "structure": {"cell": {"a": 22.109, "b": 3.614, "c": 11.298, "beta": 98.62}, "sites": [["Sr", "2a", 0, 0, 0], ["Sr", "4i", 0.0096, 0, 0.3087], ["Sr", "4i", 0.1866, 0, 0.3977], ["Sr", "4i", 0.1862, 0, 0.7251], ["Sr", "4i", 0.1934, 0, 0.0703], ["Cu", "4i", 0.3933, 0, 0.1238], ["Zn", "4i", 0.3899, 0, 0.7972], ["Zn", "4i", 0.3975, 0, 0.4616], ["O", "4i", 0.0811, 0, 0.5906], ["O", "4i", 0.0936, 0, 0.1437], ["O", "4i", 0.2974, 0, 0.7689], ["O", "4i", 0.3033, 0, 0.4297], ["O", "4i", 0.3095, 0, 0.0986], ["O", "4i", 0.4114, 0, 0.6355], ["O", "4i", 0.4748, 0, 0.1497]], "relaxed_in": "r²SCAN", "starting_structure": "a measured one from the Crystallography Open Database"}, "values": {"net_doping_per_cm3": [1e+18, 1e+19, 1e+20, 1e+21], "seebeck_coefficient_microvolt_per_K": {"300 K": [-443, -251, -92, null], "600 K": [-531, -334, -148, null], "900 K": [-574, -376, -183, null]}, "seebeck_coefficient_with_scattering_by_density_of_states_microvolt_per_K": {"300 K": [-390, -199, -65, null], "600 K": [-485, -290, -118, null], "900 K": [-539, -342, -158, null]}, "seebeck_coefficient_by_axis_microvolt_per_K": {"best conducting": {"300 K": [-450, -257, -99, null], "600 K": [-542, -345, -160, null], "900 K": [-589, -391, -199, null]}, "second": {"300 K": [-442, -250, -89, null], "600 K": [-524, -327, -137, null], "900 K": [-557, -359, -161, null]}, "third": {"300 K": [-413, -217, -33, null], "600 K": [-470, -272, -74, null], "900 K": [-503, -305, -106, null]}}, "conductivity_over_relaxation_time_1e18_per_ohm_m_s": {"300 K": [0.049, 0.48, 4.3, null], "600 K": [0.044, 0.43, 4.1, null], "900 K": [0.04, 0.4, 3.8, null]}, "conductivity_over_relaxation_time_by_axis_1e18_per_ohm_m_s": {"best conducting": {"300 K": [0.076, 0.76, 7.3, null], "600 K": [0.073, 0.73, 7.2, null], "900 K": [0.071, 0.71, 7.0, null]}, "second": {"300 K": [0.057, 0.56, 5.0, null], "600 K": [0.05, 0.49, 4.5, null], "900 K": [0.043, 0.43, 3.9, null]}, "third": {"300 K": [0.013, 0.12, 0.7, null], "600 K": [0.0081, 0.078, 0.51, null], "900 K": [0.0054, 0.052, 0.38, null]}}, "fermi_level_above_the_conduction_band_bottom_eV": {"300 K": [-0.07, 0.0, 0.1, null], "600 K": [-0.19, -0.07, 0.08, null], "900 K": [-0.34, -0.16, 0.05, null]}, "conductivity_mass_in_electron_masses": {"300 K": [0.58, 0.59, 0.65, null], "600 K": [0.64, 0.65, 0.69, null], "900 K": [0.71, 0.71, 0.75, null]}, "seebeck_mass_in_electron_masses": {"300 K": [0.68, 0.68, 0.7, null], "600 K": [0.67, 0.67, 0.64, null], "900 K": [0.62, 0.62, 0.59, null]}, "highest_power_factor_over_relaxation_time_1e10_W_per_m_K2_s": {"300 K": 4.0, "600 K": 9.0, "900 K": 13}, "doping_at_that_power_factor_per_cm3": {"300 K": 5e+19, "600 K": 8e+19, "900 K": 1e+20}, "seebeck_coefficient_at_that_power_factor_microvolt_per_K": {"300 K": -138, "600 K": -162, "900 K": -173}, "gap_of_these_bands_eV": 2.32}, "ground_state": {"method": "r²SCAN", "program": "dft", "energy_above_hull_meV_per_atom": 2, "magnetic_order": "none"}, "notes_on_the_results": {"notes": ["The bands have a gap of 2.32 eV, against a gap of 2.34 eV without spin–orbit coupling.", "Within 0.3 eV of their bottom, the conduction bands have minima at Γ (one valley).", "The sums count the calculated bands' states within 1.2 eV of the band edges, with BoltzTraP2's limit on the Fermi function's argument (fd._FD_XMAX) set to 60. For the second set, our script finds the mean squared velocity at each energy in bins of 0.005 meV, on up to eight randomly shifted k-meshes.", "BoltzTraP2 interpolated the bands from 210 k-points that symmetry leaves distinct, and misses further points near the edges by about 1 meV. The crystal's lattice planes lie up to 11.2 Å apart, so each k-point near a band edge was put on a line of 12 across the zone, at right angles to those planes. As a check, the sums were repeated with lines of half as many, and with a Fourier series that is smoother from one line to the next, each time with other random shifts. That changes the given tables of Seebeck coefficients and conductivities by 1% or less, with a coefficient's size taken as at least 86 μV/K and at most 500.", "A null Seebeck coefficient at one doping is where the Fermi level would lie over 0.5 eV beyond the gap, which wasn't calculated."]}, "run_times": {"this_property": ["r²SCAN+SOC single point with band energies, 2 runs (29 atoms, 40 k-points): 54 s (bands at 36 k-points) and 60 s (bands at 58 k-points) on 16 vCPUs (AMD EPYC).", "r²SCAN+SOC single point with band energies (29 atoms, 40 k-points, bands at 142 k-points): 9.1 min on 16 vCPUs (Intel Xeon).", "BoltzTraP2, band interpolation and Boltzmann transport, 3 runs (29 atoms, 17 bands): from 9 s to 11 s (both of those: 210 irreducible k-points) on 4 vCPUs (AMD EPYC), summing to 30 s.", "BoltzTraP2, band interpolation and search for valleys (29 atoms, 17 bands, 74 irreducible k-points): 2 s on 4 vCPUs (AMD EPYC).", "Together these used 3.0 vCPU-hours."]}}